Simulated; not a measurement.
{"step": "Rh(acac)(CO)2* → Rh(CO)2* + acac*", "covered_by": "NH*, 6 in the cell, or 3.8 a nm²", "abbreviations": {"acac": "acetylacetonate, C5H7O2"}, "face": "Rh(111)", "about": "Part of a network of reactions for the thermal atomic layer deposition of Rh on itself. The slab was cut from the crystal at rev-vdW-DF2's lattice (a = 3.811 Å), and is 6.6 Å thick, with its lowest 50% of atoms held. In rev-vdW-DF2's tests of this slab with Cl, CO and an adatom, a finer k-mesh than the energies' moved an energy of adsorption by up to 0.01 eV (0.6%), a wider cell (where the site was the same) by 0.04 eV (2.1%), and more held layers by 0.06 eV (3.0%), where the percentages are of those energies' mean size. The clean slab has no moment in rev-vdW-DF2, but r²SCAN+rVV10 has a magnetic state that is 3 meV an atom lower, which isn't used.", "method": "Plane-wave PAW DFT in our DFT code. rev-vdW-DF2 made the structures and vibrations, from starts that learned potentials proposed, and r²SCAN+rVV10, optB88-vdW and RPBE are single points on those structures. optB88-vdW is close kin to rev-vdW-DF2, so their agreement shows little. RPBE has no dispersion, so it binds large fragments too weakly, to the slab and to each other. A star marks what is adsorbed. Energies are electronic, with no zero-point energy unless they say so. PET-MAD ran with D3 dispersion. The slab is Rh100, with its lowest 50 atoms held, in a cell of 1.57 nm² by 25 Å, with a dipole correction. Its k-mesh is 2×2 shifted for structures and 3×3 for energies, which are extrapolated from a Gaussian smearing of 0.2 eV. Each energy had a search for lower electronic states. rev-vdW-DF2's also tested for a magnet, and the other methods have spin only where it found one. In a bond or a structure the slab's atoms are marked (s) and the layer's (l), and z is from the slab's highest atom under the layer alone. Atoms count as bonded within 1.22 times the sum of their covalent radii plus 0.1 Å, and hollows of different stacking aren't told apart. Wavenumbers are with the slab held still, so by the reduced mass the stretch of a bond to one of its atoms is too low, by up to about half where that atom is much the lighter. The layer is held still too, so the stretch of a heavy atom's bond to one of its light atoms can be several times too low. The layer's copies are spectators, and whatever the equation names is added to them. Every structure has that same count, which stay whole on the slab but are arranged anew, and its energy is taken against the layer alone, as its own search arranged it, which needn't be the lowest way. What is added can squeeze the spectators into the rest of a small cell, which can cost more than on a wide face at this coverage. Only a metal atom that is added, bare or in a complex, may bond to spectators, and not if one of its ligands is their like. Any other bond to one counts as another species, and so as another step. Whether such a layer would form, or last at a process's temperature, isn't tested here. Each reactant and product is at its lowest found, in a cell of its own with the whole layer. But Rh(acac)(CO)2* was sought by landing the free molecule, so a lower form may lie behind a barrier. A path may pass through such a form, and the values still count from the given one.", "the_layer_alone_in_rev-vdW-DF2": {"copies_by_their_bonds": {"N to 3 Rh": 6}}, "search": "The learned potential PET-MAD began 32 scans, tried tops in 128 further arrangements of the spectators, and refined the lowest. DFT tried 2 of its lowest paths, and a lower one may exist. Moves between sites, of the spectators too, are taken to be faster than the step.", "known_errors": ["Against 15 barriers of small molecules on Ru, Rh, Ir and NiAl, derived from measurements (three are those of functionals that match molecular beams, one of them RPBE), the mean absolute error was 0.41 eV (46% of the mean size) in rev-vdW-DF2, 0.50 (55%) in r²SCAN+rVV10, 0.35 (39%) in optB88-vdW and 0.16 (18%) in RPBE. On average rev-vdW-DF2 put the 7 from the gas 0.56 eV (77%) too low, the 5 splittings on the surface 0.29 eV (31%) too low and the 3 recombinations 0.28 eV (22%) too high. In rev-vdW-DF2, 29 differences between them of over 0.2 eV (0.87 on average) were 58% off, and 86% had the right sign. So rev-vdW-DF2 missed our pass mark (0.2 eV and 25%, with differences under 50% off and 85% right in sign). RPBE met it. Trends between faces are barely tested. No measured case had a halogen, a precursor or a large ligand, or was on Mo or a silicide.", "In all 26 whole reactions that were checked against tabulated enthalpies (of metal halides, carbonyls and RuO₄), all four methods put the way from the gaseous precursor to the film too far uphill, by a mean 1.6 to 1.9 eV a molecule (47% to 57% of the mean size). Their spread doesn't show this error, and how it's shared among the steps is unknown.", "That check is of clean faces. Among spectators only two values were checked, water's binding among O on Ru and CO's barrier to burning among O on Rh (with 0.44 of a layer, against the measured 0.5), and the mean absolute error was 0.18 eV (20% of the mean size) in rev-vdW-DF2, 0.33 (37%) in r²SCAN+rVV10, 0.18 (21%) in optB88-vdW and 0.27 (30%) in RPBE. These are too few for a pass.", "A lower arrangement may exist. A fragment that is no step's reactant has seldom had such a start.", "Of 161 random states and tops on covered faces, a search twice as long from another seed found one lower by over 0.1 eV for 29 (18%), by 1.12 eV at most, and only a higher one for 25. It found one for 1 of the 2 that had none.", "In 14 random cases with no spin in the narrower cells, VASP's r²SCAN+rVV10 gave the saddles' heights over their two ends within 0.008 eV of this program's on average (1.0% of their mean size), and 0.04 eV at worst."], "outcome": "The top is a saddle that was converged on DFT's forces, with a negative curvature along its mode. DFT relaxations from its two sides gave the structures before and after it. Those could stop at 0.05 eV/Å, so either may be a shelf and no true minimum.", "top_above_the_reactants_eV": {"covered": {"rev-vdW-DF2": 1.01, "r²SCAN+rVV10": 1.01, "optB88-vdW": 0.99, "RPBE": 0.96, "range": "0.05 eV, 5% of their mean size (0.02 eV without RPBE)"}, "clean": {"rev-vdW-DF2": 0.96, "r²SCAN+rVV10": 0.95, "optB88-vdW": 0.98, "RPBE": 0.9}}, "top_above_the_free_molecule_eV": {"covered": {"rev-vdW-DF2": -1.82, "r²SCAN+rVV10": -2.45, "optB88-vdW": -1.92, "RPBE": 0.72, "range": "3.17 eV, 184% of their mean size (0.63 eV without RPBE)", "signs": "differ, but only by RPBE's"}, "clean": {"rev-vdW-DF2": -2.31, "r²SCAN+rVV10": -2.99, "optB88-vdW": -2.29, "RPBE": 0.23}}, "rise_of_the_top_from_the_clean_face_eV": {"rev-vdW-DF2": 0.49, "r²SCAN+rVV10": 0.54, "optB88-vdW": 0.37, "RPBE": 0.49, "range": "0.17 eV, 36% of their mean size (0.17 eV without RPBE)", "signs": "agree"}, "entrance": "PET-MAD pressed the molecule through the layer onto the slab and lifted it off in several ways, and DFT relaxed only the highest point of the lowest one or two, with the height of its centre held and springs that keep its bonds from stretching far, which can raise it. A point whose layer then moved by over 0.8 Å is passed over, so the easiest way in may be lower. It lay 3.2 Å from the slab, and at -0.80 eV against the free molecule in rev-vdW-DF2. So no clear barrier over the gas was seen, but the potential may hide one further in.", "rates": {"about": "By transition-state theory, at kT/h over the highest in free energy of the top and the two sides, with no tunnelling, diffusion or count of equivalent paths. Where two fragments meet, a constant is per site, and is to be multiplied by both coverages. The adsorbate's atoms vibrate harmonically on a rigid slab, with imaginary modes and those under 50 cm⁻¹ raised to that, which understates the entropy of what is loosely bound. They leave out the layer's own vibrations and the entropy of its arrangements. The products apart have no energy here, so no rise to them is counted.", "°C": [200, 300, 400], "forward": {"rev-vdW-DF2_zero_point_change_to_the_top_eV": -0.06, "rev-vdW-DF2_prefactor_over_the_top_at_300_°C_per_s": "8.8e+13", "log10_rate_constant_per_s": {"rev-vdW-DF2": [3.7, 5.5, 6.9], "r²SCAN+rVV10": [3.7, 5.6, 6.9], "optB88-vdW": [3.9, 5.7, 7.0], "RPBE": [4.2, 6.0, 7.2], "range": [0.5, 0.5, 0.3], "range_without_RPBE": [0.2, 0.2, 0.1]}}, "from_the_gas": {"about": "Of an ideal gas that is trapped at every collision, and then either leaves or takes this step, on 15 sites a nm². It assumes a free way to where the path begins, which may be a ready hole in the layer, so the real chance may be orders of magnitude lower.", "collisions_per_site_and_s_at_10_Pa": [5000.0, 4600.0, 4200.0], "log10_chance_per_collision_if_the_way_in_is_free": {"rev-vdW-DF2": [0.0, 0.0, 0.0], "r²SCAN+rVV10": [0.0, 0.0, 0.0], "optB88-vdW": [0.0, 0.0, 0.0], "RPBE": [-12.6, -11.3, -10.3], "range": [12.6, 11.3, 10.3], "range_without_RPBE": [0.0, 0.0, 0.0]}}}, "in_rev-vdW-DF2": {"apart": {"Rh(acac)(CO)2*": "Rh to 3 Rh; C to 1 Rh (×3)"}, "along_the_path": {"before": {"eV_against_the_top_on_the_structures_mesh": -0.5, "parting_Rh1–O7_Å": 2.14, "bonded": "Rh to 3 Rh; O to 1 Rh (×2); C to 1 Rh (×2)"}, "top": {"eV_against_the_top_on_the_structures_mesh": 0.0, "parting_Rh1–O7_Å": 2.67, "bonded": "Rh to 3 Rh; O to 1 Rh (×2); C to 1 Rh (×2)"}, "after": {"eV_against_the_top_on_the_structures_mesh": -0.19, "parting_Rh1–O7_Å": 3.46, "bonded": "Rh to 3 Rh; O to 1 Rh (×2); C to 1 Rh (×2)"}}, "at_the_top": {"bonds_to_the_slab_Å": {"Rh1–Rh(s)": [2.5, 2.71, 3.0], "O7–Rh(s)": [2.17], "C8–Rh(s)": [2.19], "O15–Rh(s)": [2.14], "C18–Rh(s)": [1.96]}, "own_bonds_Å": {"C2–C6": 1.51, "C6–O7": 1.28, "C6–C8": 1.45, "C8–C10": 1.46, "C10–C11": 1.51, "C10–O15": 1.27, "Rh1–C16": 1.85, "C16–O17": 1.16, "Rh1–C18": 2.0, "C18–O19": 1.19}, "bader_charge_e": -0.72, "bader_charges_e": {"Rh1": 0.34, "C2": -0.0, "C6": 0.78, "O7": -1.11, "C8": -0.11, "C10": 0.81, "C11": -0.0, "O15": -1.09, "C16": 0.9, "O17": -1.14, "C18": 0.81, "O19": -1.11}, "work_function_eV": {"the_layer_alone": 4.21, "with_it": 4.22}, "wavenumbers_cm-1": "50i 34 43 52 62 72 75 84 95 107 120 151 158 197 216 219 235 258 290 360 372 375 399 422 440 450 490 505 558 615 846 876 909 961 970 988 990 1150 1183 1320 1329 1334 1387 1398 1416 1418 1424 1469 1758 1920 2913 2918 2983 2996 3029 3036 3047", "to_the_nearest_spectators_Å": ["O17–H(l) 2.76", "H9–N(l) 2.76", "C18–N(l) 3.05"], "structure_Å": "Rh1 0.00 0.00 2.11; C2 -4.67 1.16 3.07; H3 -4.42 1.09 4.15; H4 -5.56 1.79 2.96; H5 -4.87 0.15 2.70; C6 -3.46 1.74 2.37; O7 -2.50 0.94 2.11; C8 -3.40 3.18 2.21; H9 -4.27 3.70 2.63; C10 -2.15 3.90 2.41; C11 -2.17 5.16 3.24; H12 -2.06 4.88 4.30; H13 -3.12 5.70 3.12; H14 -1.34 5.81 2.96; O15 -1.02 3.44 2.06; C16 1.49 0.26 3.18; O17 2.49 0.32 3.76; C18 -0.89 -1.78 2.00; O19 -1.18 -2.50 2.91; Rh(s) -1.01 -1.48 0.07; Rh(s) 1.72 -1.41 0.10; Rh(s) 0.42 0.91 -0.18; Rh(s) -2.32 0.85 -0.05; Rh(s) -3.64 3.18 0.02; Rh(s) -0.99 3.18 -0.07; H(l) 4.38 1.60 2.20; N(l) -6.37 4.75 1.19; N(l) 1.73 -3.08 1.16"}}, "run_times": ["a search for a fragment's layers with the learned potential PET-MAD (162 atoms): 2,649 s on 16 vCPUs (AMD EPYC).", "anneals by molecular dynamics, and relaxations with a learned potential, and not DFT (112 atoms): 134 s on one shared H100.", "relaxations with a learned potential, and not DFT (112 atoms): 1 s on one shared H100.", "rev-vdW-DF2 relaxation of a slab in our DFT code, 4 runs (112 atoms): 78 to 91 s each on 16 vCPUs (AMD EPYC).", "rev-vdW-DF2 single point on a slab in our DFT code, with a search for lower electronic states, 4 runs (112 to 131 atoms): 61 to 1,188 s each on 16 vCPUs (AMD EPYC).", "a search for a fragment's poses with the learned potential PET-MAD (119 atoms): 940 s on 16 vCPUs (AMD EPYC).", "a search for a step's saddles with the learned potential PET-MAD, 2 runs (119 to 131 atoms): 2,220 to 4,246 s each on 16 vCPUs (AMD EPYC, Intel Xeon).", "a search for a fragment's poses among spectators with the learned potential PET-MAD (131 atoms): 1,022 s on 16 vCPUs (AMD EPYC).", "rev-vdW-DF2 search for a saddle and its ends in our DFT code, with the learned potential PET-MAD choosing the steps (131 atoms): 2,261 s on 16 vCPUs (AMD EPYC).", "r²SCAN+rVV10 single point on a slab in our DFT code, with a search for lower electronic states, 2 runs (112 to 131 atoms): 282 to 508 s each on 16 vCPUs (AMD EPYC).", "optB88-vdW single point on a slab in our DFT code, with a search for lower electronic states, 2 runs (112 to 131 atoms): 129 to 183 s each on 16 vCPUs (AMD EPYC).", "RPBE single point on a slab in our DFT code, with a search for lower electronic states, 2 runs (112 to 131 atoms): 79 to 83 s each on 16 vCPUs (AMD EPYC).", "rev-vdW-DF2 force constants of an adsorbate by finite differences in our DFT code, 4 runs (131 atoms): 1,509 to 1,714 s each on 16 vCPUs (AMD EPYC)."]}